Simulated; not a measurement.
{"formula": "Pb2NiPdO6", "space_group": "R3", "property": "magnetic ground state among collinear orders", "method": {"name": "r²SCAN+U (U = 2.4 eV on Ni)", "program": "dft", "known_error": "On oxides and halides with a U in our tests, it told rightly whether a magnet has a net moment or is an antiferromagnet in 158 of 184, missed measured ordered moments by 0.3 μB on average, and gave an order to 10 of 11 that really have none. Its competing phases and elements may have used any of our builds. Put on one zero, their energies agreed within 0.13 meV per atom in nine of ten, but about one magnetic run in fifty ended in another state."}, "notes": ["The moments are spins alone, and a site's is that within a sphere whose radius is about 0.4 of its atom's shortest bond.", "The values with spin–orbit coupling rest on a further run, with no atom moved and the spins started along c. All the others leave it out.", "In our tests on oxides of divalent Mn or Ni, the gap in r²SCAN with a U was mostly too narrow, by up to 1.8 eV."], "caution": "Some of these results are doubtful; see the notes after them.", "structure": {"cell": {"a": 5.52, "c": 14.135}, "sites": [["Pb", "3a", 0, 0, 0], ["Pb", "3a", 0, 0, 0.4764], ["Ni", "3a", 0, 0, 0.2159], ["Pd", "3a", 0, 0, 0.7059], ["O", "9b", 0.0551, 0.7085, 0.2864], ["O", "9b", 0.0994, 0.3453, 0.7798]], "relaxed_in": "r²SCAN+U (U = 2.4 eV on Ni)", "starting_structure": "a calculated one from the Alexandria database"}, "values": {"magnetic_order": "antiferromagnetic", "kind_of_order_is_decided_in_this_method": true, "net_moment_μB_per_formula_unit": 0.0, "site_moments_μB": {"Ni": [1.65, -1.65]}, "with_spin_orbit": {"sizes_of_spin_moments_μB": {"Ni": 1.65}}, "without_it_on_the_same_k_points": {"sizes_of_spin_moments_μB": {"Ni": 1.65}}, "list_of_orders": [{"order": "the ground state's order (spins opposed in 2/3 of the Ni–Ni pairs at 5.52 Å and 1/3 at 5.69 Å)", "energy_meV_per_magnetic_atom": -14.4}, {"order": "spins opposed in none of the Ni–Ni pairs at 5.52 Å and all at 5.69 Å", "energy_meV_per_magnetic_atom": -8.8}, {"order": "spins opposed in 2/3 of the Ni–Ni pairs at 5.52 Å and 2/3 at 5.69 Å", "energy_meV_per_magnetic_atom": -0.6}, {"order": "parallel spins", "energy_meV_per_magnetic_atom": 0}]}, "ground_state": {"method": "r²SCAN+U", "program": "dft", "energy_above_hull_meV_per_atom": 84}, "notes_on_the_results": {"notes": ["By their coarse meshes of k-points, the list's energies can be several meV off.", "Spins are opposed in 2/3 of the Ni–Ni pairs at 5.52 Å and in 1/3 at 5.69 Å. The spins form alternating (101) layers, 4.5 Å apart.", "This is the lowest state found from five collinear starts. The list's distances and energies, per Ni, are from rougher runs with fewer k-points, on the structure relaxed from parallel spins. With the full k-points, and relaxed only where that promised a gain, this state lies 14.4 meV per Ni below parallel spins. Relaxing this order promised next to no gain, so its structure is the one to which the parallel start relaxed. The list leaves out the state without moments, which lies at +1707."]}}